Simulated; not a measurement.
{"formula": "Na3Pb2TcO6", "space_group": "C2/m", "property": "band gap", "method": {"name": "HSE06, without phonons or spin–orbit coupling", "program": "dft", "known_error": "In our tests HSE06 and r²SCAN disagreed on which magnets are half-metals, as on Co₂MnSi and Co₂FeSi, and we have no test of one spin's gap against measurement."}, "notes": ["HSE06 exaggerates a metal's splitting of the spins, and can make a half-metal of one that really has no such gap, or no moments.", "The calculation keeps the crystal's symmetry, so it could miss a gap that needs orbitals or charges to order, or atoms to pair.", "Spin–orbit coupling, which is left out, can open a gap in a partly filled 4d or 5d shell.", "The remaining notes are on the crystal's structure and ground state.", "Without a U, r²SCAN can turn an insulating oxide or halide with moments into a metal.", "r²SCAN can give a metal moments that are too large, or that the real one lacks, and can choose the wrong order."], "values": {"band_gap_eV": 0.0, "gap_of_one_spin_eV": 2.15}, "structure": {"cell": {"a": 5.92, "b": 10.613, "c": 5.725, "beta": 109.88}, "sites": [["Na", "2a", 0, 0, 0], ["Na", "4g", 0, 0.353, 0], ["Pb", "4h", 0, 0.1671, 0.5], ["Tc", "2d", 0, 0.5, 0.5], ["O", "4i", 0.2803, 0, 0.7043], ["O", "8j", 0.206, 0.3666, 0.7175]], "relaxed_in": "r²SCAN", "starting_structure": "a calculated one from the Alexandria database"}, "ground_state": {"method": "r²SCAN", "program": "dft", "energy_above_hull_meV_per_atom": 105, "band_gap_eV": 0.0, "band_gap_with_spin_orbit_eV": 0.0, "magnetic_order": "ferromagnetic"}, "notes_on_the_results": {"notes": ["It is a half-metal in HSE06: the minority spin has a gap of 2.15 eV, with the Fermi level about 0.7 eV above the gap's lower edge.", "In r²SCAN it is a half-metal too.", "The remaining notes are on the crystal's structure and ground state.", "The ground state's Fermi level lies about 0.5 eV below a gap of about 0.5 eV, with 1 hole between them for every 12 atoms."]}, "run_times": {"this_property": ["HSE06 single point with band energies, 2 runs (12 atoms, 5×5×5 k-mesh, bands at 11 k-points, spin-polarised): 70 to 96 s each on 16 vCPUs (AMD EPYC).", "PBEsol+U single point, 6 runs (12 atoms, 20 k-points, spin-polarised): 5 to 6 s each on 4 vCPUs (AMD EPYC), summing to 31 s.", "PBEsol+U search for the lowest filling of the orbitals (12 atoms, 20 k-points, spin-polarised, light settings): 17 s on 4 vCPUs (AMD EPYC).", "Together these used 47 vCPU-minutes."]}}